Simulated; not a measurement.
{"formula": "ZrPt3", "space_group": "Pm-3m", "property": "plasma frequency and Fermi velocity", "method": {"name": "r²SCAN", "program": "The DFT code and BoltzTraP2 26.3.1", "known_error": "In our tests on 28 metals, its plasma frequencies missed the measured ones by 13% in the median and were mostly too high, most of all in the magnets Fe and FeSn, at 1.7 and 2.6 times the measured."}, "notes": ["BoltzTraP2 interpolated the bands from 140 irreducible k-points. The sums over the Fermi surface are at 300 K, without spin–orbit coupling. The plasma frequency is Drude's, unscreened. All electrons are taken to have one mean free path λ, which isn't calculated. Correlations that make electrons heavier are left out.", "The remaining notes are on the crystal's structure and ground state.", "A real form can lie above another if it is made at high pressure or temperature. DFT can also misrank two forms, as r²SCAN puts rutile above anatase, and hcp Co above bcc."], "caution": "The crystal's structure or ground state is in some doubt; see the notes after the results.", "structure": {"cell": {"a": 4.022}, "sites": [["Zr", "1a", 0, 0, 0], ["Pt", "3c", 0, 0.5, 0.5]], "relaxed_in": "r²SCAN", "starting_structure": "a measured one from the Crystallography Open Database"}, "values": {"plasma_frequency_eV": 2.37, "rms_fermi_velocity_1e5_m_per_s": 5.46, "resistivity_times_mean_free_path_1e-16_ohm_m2": 61.8}, "ground_state": {"method": "r²SCAN", "program": "dft", "energy_above_hull_meV_per_atom": 14, "magnetic_order": "none"}, "notes_on_the_results": {"notes": ["On their own k-mesh, these sums have 0.12 states per eV and atom at the Fermi level.", "The remaining notes are on the crystal's structure and ground state.", "The crystal lies 14 meV per atom above another structure of this formula, one from the Materials Project in space group P6_3/mmc."]}, "run_times": {"this_property": ["r²SCAN single point with band energies, 3 runs (4 atoms, 686 k-points): from 6 s (bands at 55 k-points) to 9 s (bands at 320 k-points) on 4 vCPUs (AMD EPYC), summing to 23 s.", "BoltzTraP2, band interpolation and Boltzmann transport, 2 runs (4 atoms, 3 bands): 9 s (55 irreducible k-points) and 10 s (140 irreducible k-points) on 4 vCPUs (AMD EPYC).", "Together these used 2.8 vCPU-minutes."]}}